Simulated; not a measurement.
{"formula": "Y5Ni2Ge", "space_group": "I4/mcm", "property": "magnetic ground state among collinear orders", "method": {"name": "r²SCAN", "program": "dft", "known_error": "On metals of V to Ni other than oxides and halides in our tests, it told rightly whether a magnet has a net moment or is an antiferromagnet in 82 of 96, made strong magnets' net moments 14% too large on average, and gave moments to 13 of 22 that have no magnetic order. Its competing phases and elements may have used any of our builds. Put on one zero, their energies agreed within 0.13 meV per atom in nine of ten, but about one magnetic run in fifty ended in another state."}, "structure": {"cell": {"a": 7.566, "c": 12.999}, "sites": [["Y", "4c", 0, 0, 0], ["Y", "16l", 0.1616, 0.6616, 0.1409], ["Ni", "8h", 0.3743, 0.8743, 0], ["Ge", "4a", 0, 0, 0.25]], "relaxed_in": "r²SCAN", "starting_structure": "a calculated one from the Alexandria database"}, "values": {"magnetic_order": "none", "kind_of_order_is_decided_in_this_method": true, "net_moment_μB_per_formula_unit": 0.0}, "ground_state": {"method": "r²SCAN", "program": "dft", "energy_above_hull_meV_per_atom": 40}, "notes_on_the_results": {"notes": ["No lower state came from starting with parallel or opposed spins. The relaxation ended with a net 0.40 μB in its cell of 16 atoms, which counts as only a trace, so the final run had no spin."]}}